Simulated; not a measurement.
{"molecule": "PtBr(CO)2", "what": "The cross section and rate for the ionisation of bromodicarbonylplatinum by electrons, with its polarisability, in the gas", "formula": "C2BrO2Pt", "ligands": {"CO": "carbonyl"}, "about": "Each species is calculated as one molecule in vacuum, in its lowest form found. Molecules are chosen to fill series, and some have never been made.", "series": ["The ions of MBr(CO)2, in the gas", "The ions of PtBrₙ(CO)2, in the gas", "The ions of PtBr(CO)ₙ, in the gas"], "method": {"structure": "The lowest form found of the neutral, a doublet, from starts that the learned potential OrbMol-v2 proposed. It was relaxed in ωB97X-D3(BJ), in PySCF.", "cross_section": "The binary-encounter-Bethe (BEB) model of Kim and Rudd (Phys. Rev. A 50, 3954), a formula with no fitted constant, on the binding and kinetic energies of Hartree–Fock orbitals from PySCF 2.15.1. Those are in def2-TZVP. The level with the largest share (86%) of the orbital that ωB97X-D3(BJ)'s ion lacks is moved to ωB97M-V's vertical ionisation energy, as is any that lies above that, and the others keep Hartree–Fock's energies, which are often too deep. The rates depend strongly on those levels, so they're rougher than the peak. It's the total over all the ions that a collision gives, but leaves out excitation followed by autoionisation. Orbitals of like energies are listed together. Atoms beyond Ne have that basis uncontracted, and SBKJC core potentials, after Huo and Kim (Chem. Phys. Lett. 319, 576). Ionisation from those cores is left out.", "on_G₀W₀'s_levels": "The same sum, on ωB97X-D3(BJ)'s orbitals in that basis, with their binding energies from PySCF's G₀W₀ (density-fitted, by analytic continuation), and with no level moved. Each estimates a band of the photoelectron spectrum, without spin–orbit coupling, though beyond about 20 eV a real band often breaks up into satellites. Levels that DFT puts deeper than 40 eV only keep DFT's energies, and are marked so. A level's make-up is Löwdin's, in the free atoms' orbitals. Each spin has levels of its own, which only roughly stand for the ion's multiplets.", "dipole_and_polarisability": "ωB97M-V without its VV10 term, in PySCF, with all electrons in x2c-TZVPPall and diffuse functions. The polarisability is the electronic part alone, from the dipole in small static fields."}, "checks_against_measurements": ["On 1 measured peak cross section of a transition metal's compound, BEB on Hartree–Fock's levels is off by 0.30 Å² (2.0%), but that is too few to judge. BEB on G₀W₀'s levels is off by 9.7%.", "The rates, and the cross sections away from the peak, aren't checked.", "On 23 measured first photoelectron bands of transition metals' compounds (mostly closed shells), G₀W₀ is off by a mean of 0.25 eV (2.6%) and at most 0.7 eV, which passes the limit of 5% that was set beforehand. Their deeper levels aren't checked.", "On 16 measured polarisabilities (of hydrides, halides, three metallocenes and OsO4), ωB97M-V is off by a mean of 0.31 Å³ (3.6%), which passes the limit of 6% that was set beforehand, as do its trends. It had no case like this one, so this counts as unchecked."], "vertical_ionisation_energy_eV": {"ωB97M-V": 8.64, "PBE0-D3(BJ)": 8.62, "r²SCAN-D4": 8.61, "B2GP-PLYP-D3(BJ)": 8.56, "CCSD(T)": 8.5}, "Hartree–Fock_orbitals_[binding_eV,kinetic_eV,electrons]": [[9.5, 39.1, 1, "moved to the ionisation energy"], [10.1, 23.3, 3], [10.6, 27.3, 1], [11.4, 28.9, 1], [12.2, 53.4, 1], [12.6, 53.5, 1], [12.7, 42.1, 1], [13.0, 61.7, 1], [13.5, 54.6, 1], [13.7, 63.0, 1], [14.0, 57.2, 1], [14.5, 52.8, 2], [18.7, 53.1, 6], [19.1, 51.3, 3], [20.3, 52.3, 2], [20.5, 56.2, 1], [23.4, 66.2, 4], [26.8, 14.2, 2], [42.5, 78.2, 4], [71.9, 63.8, 4], [73.8, 63.8, 2], [122.6, 49.0, 2], [311.2, 436.2, 4], [563.4, 794.4, 4]], "BEB_cross_section_Å²": {"10 eV": 0.114, "12 eV": 0.843, "15 eV": 2.43, "20 eV": 5.06, "30 eV": 9.33, "50 eV": 13.0, "70 eV": 14.0, "100 eV": 13.8, "200 eV": 11.4, "500 eV": 6.89, "1000 eV": 4.23}, "its_peak": {"eV": 80, "Å²": 14.0}, "BEB_rate_coefficient_for_Maxwellian_electrons_m³_per_s": {"kT = 2 eV": {"value": 4.3e-16, "with_the_methods'_highest_and_lowest_ionisation_energies": [4.3e-16, 4.4e-16]}, "kT = 3 eV": {"value": 3.2e-15, "with_the_methods'_highest_and_lowest_ionisation_energies": [3.2e-15, 3.3e-15]}, "kT = 5 eV": {"value": 1.9e-14, "with_the_methods'_highest_and_lowest_ionisation_energies": [1.9e-14, 2e-14]}, "kT = 10 eV": {"value": 9.7e-14, "with_the_methods'_highest_and_lowest_ionisation_energies": [9.7e-14, 9.7e-14]}}, "on_G₀W₀'s_levels": {"G₀W₀_levels_[binding_eV,kinetic_eV,electrons,make-up]": [[8.5, 46.0, 1, "35% Br 4p, 30% Pt 5d"], [9.6, 26.9, 3, "80% Br 4p"], [10.1, 29.8, 1, "66% Br 4p"], [10.4, 46.7, 1, "62% Pt 5d, 20% Br 4p"], [10.6, 56.1, 1, "80% Pt 5d"], [10.9, 39.0, 1, "45% Br 4p, 35% Pt 5d"], [11.1, 61.7, 1, "89% Pt 5d"], [11.5, 33.5, 1, "55% Br 4p, 21% Pt 5d"], [11.5, 62.2, 1, "90% Pt 5d"], [11.8, 52.2, 2, "76% Pt 5d"], [12.8, 49.5, 2, "60% Pt 5d, 24% Br 4p"], [17.1, 54.0, 7, "59% O 2p, 29% C 2p"], [17.4, 53.3, 3, "53% O 2p, 29% C 2p"], [17.7, 58.9, 2, "40% O 2p"], [20.2, 64.5, 3, "37% O 2p, 27% C 2s"], [20.4, 59.2, 1, "31% C 2s, 29% O 2p"], [23.2, 14.4, 2, "90% Br 4s"], [36.2, 79.3, 4, "57% O 2s"], [64.5, 64.5, 4, "99% Pt 5p", "DFT's"], [65.5, 64.3, 2, "98% Pt 5p", "DFT's"], [110.7, 50.2, 2, "97% Pt 5s", "DFT's"], [284.5, 435.4, 4, "99% C 1s", "DFT's"], [526.5, 793.7, 4, "100% O 1s", "DFT's"]], "BEB_cross_section_Å²": {"10 eV": 0.198, "12 eV": 1.23, "15 eV": 3.34, "20 eV": 6.57, "30 eV": 11.5, "50 eV": 15.5, "70 eV": 16.4, "100 eV": 16.1, "200 eV": 13.1, "500 eV": 7.85, "1000 eV": 4.81}, "its_peak": {"eV": 76, "Å²": 16.5}, "BEB_rate_coefficient_for_Maxwellian_electrons_m³_per_s": {"kT = 2 eV": 6.1e-16, "kT = 3 eV": 4.4e-15, "kT = 5 eV": 2.5e-14, "kT = 10 eV": 1.2e-13}, "agreement": "Its first level, at 8.50 eV, is 2% below ωB97M-V's vertical ionisation energy without its spin–orbit shift. Its peak is 17% above that on Hartree–Fock's levels, and its rate at kT = 3 eV is 36% above theirs."}, "in_ωB97M-V": {"dipole_moment_D": 3.27, "mean_polarisability_Å³": 13.5}, "atoms_in_ωB97X-D3(BJ)_Å": "Pt 0.000 0.000 0.000; Br 0.971 -1.895 -1.089; C -0.201 1.876 0.306; O -0.367 2.973 0.532; C -1.293 -0.673 1.276; O -2.062 -0.990 2.040", "run_times": ["ωB97X-D3(BJ) relaxations of a neutral species, with its vibrations, and its single points in four functionals and with spin–orbit coupling, and its ions at that structure, its Hartree–Fock orbitals and its dipole in small fields, in PySCF (6 atoms): 1,284 s on 8 vCPUs (AMD EPYC).", "ωB97X-D3(BJ) single points of a neutral and its cation, with the neutral's Hartree–Fock orbitals and G0W0 levels, in PySCF (6 atoms): 141 s on 4 vCPUs (AMD EPYC)."]}